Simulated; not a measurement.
{"formula": "Zr4Ta2Al3C3", "space_group": "C2/c", "property": "electric field gradients and quadrupole couplings", "method": {"name": "r²SCAN", "program": "dft", "known_error": "In our tests on 74 crystals, 83 quadrupole couplings of various elements lay typically 10% from the measured ones, and within 25% four times in five, though small ones can be far off."}, "notes": ["The gradients are for atoms at rest. Vzz is the tensor's principal value of largest size. A coupling is the size of eQVzz/h, for the isotope's tabulated quadrupole moment Q (Stone, IAEA, INDC(NDS)-0833, 2021). A site's number counts its element's sites in the structure's order.", "Spin–orbit coupling is left out, which can move the gradients at and beside Ta. In our tests it moved some heavy elements' by next to nothing, and Bi's in Bi₂Se₃ by over half."], "caution": "Some of these results are doubtful; see the notes after them.", "values": {"sites": {"Zr1": {"Vzz_1e21_V_per_m2": 3.41, "asymmetry": 0.29, "isotope": "91Zr", "quadrupole_coupling_size_MHz": 14.5, "highest_NQR_line_MHz": 4.29}, "Zr2": {"Vzz_1e21_V_per_m2": 3.41, "asymmetry": 0.34, "isotope": "91Zr", "quadrupole_coupling_size_MHz": 14.5, "highest_NQR_line_MHz": 4.26}, "Ta": {"Vzz_1e21_V_per_m2": 7.75, "asymmetry": 0.31, "isotope": "181Ta", "quadrupole_coupling_size_MHz": 594, "highest_NQR_line_MHz": 126}, "Al1": {"Vzz_1e21_V_per_m2": -4.57, "asymmetry": 0.48, "Vzz_axis": "at 90° to its shortest bond (to Al)", "isotope": "27Al", "quadrupole_coupling_size_MHz": 16.2, "highest_NQR_line_MHz": 4.66}, "Al2": {"Vzz_1e21_V_per_m2": -4.54, "asymmetry": 0.46, "Vzz_axis": "at 89° to its shortest bond (to Al)", "isotope": "27Al", "quadrupole_coupling_size_MHz": 16.1, "highest_NQR_line_MHz": 4.65}, "C1": {"Vzz_1e21_V_per_m2": -0.54, "asymmetry": 0.65}, "C2": {"Vzz_1e21_V_per_m2": 0.34, "asymmetry": 0.34}}}, "structure": {"cell": {"a": 9.73, "b": 5.623, "c": 14.515, "beta": 102.97}, "sites": [["Zr", "8f", 0.1146, 0.0788, 0.0935], ["Zr", "8f", 0.2165, 0.0856, 0.4065], ["Ta", "8f", 0.0588, 0.4145, 0.9196], ["Al", "4e", 0, 0.874, 0.25], ["Al", "8f", 0.1454, 0.4378, 0.2489], ["C", "4c", 0.25, 0.25, 0], ["C", "8f", 0.081, 0.257, 0.5001]], "relaxed_in": "r²SCAN", "starting_structure": "a calculated one from the Open Quantum Materials Database"}, "ground_state": {"method": "r²SCAN", "program": "dft", "energy_above_hull_meV_per_atom": 29, "magnetic_order": "none"}, "notes_on_the_results": {"notes": ["By Löwdin's projections, Al1's p orbital along the axis of Vzz holds 1.02 electrons, and the two across it 0.68 each on average; Al2's p orbital along the axis of Vzz holds 1.02 electrons, and the two across it 0.68 each on average. These counts move charge from anions to cations, so they compare only between sites with like neighbours, and to about 0.03 electron. In our tests such counts followed large changes of a gradient, but not always those of about 10%.", "At Zr1, Zr2, Ta, C1 and C2, a coarser mesh of k-points may change the gradient by up to a quarter, or by 0.04 × 10²¹ V/m² where it is small."]}, "run_times": {"this_property": ["r²SCAN single point with electric field gradients, 2 runs (24 atoms): 10 s (243 k-points) and 30 s (540 k-points) on 16 vCPUs (AMD EPYC).", "r²SCAN single point (24 atoms, 243 k-points): 16 s on 16 vCPUs (AMD EPYC).", "Together these used 15 vCPU-minutes."]}}